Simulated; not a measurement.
{"formula": "Fe3Co4", "space_group": "R-3m", "property": "Bader charges", "method": {"name": "r²SCAN, with Bader's analysis of the density", "program": "our DFT code", "known_error": "In our tests on over 100 crystals, our DFT code's and VASP's mean charges of an element differed by 0.01 e in the median, and by about 0.3 e at most, in perchlorates, where our DFT code's match a calculation with all the electrons."}, "notes": ["Sites are numbered by element in the order of the structure's list, and are given only where an element's atoms differ by 0.05 e or more.", "A Bader charge is not an oxidation state: in a salt it's usually smaller, and in an alloy it also counts how the atoms share the space.", "Our own script averages the atoms' charges, and gives any maximum of the density on a bond between two like atoms of a non-metal or metalloid to those atoms.", "Electrons between the atoms, as in an electride, count as an atom's unless the density has a maximum there.", "The remaining notes are on the crystal's structure and ground state.", "r²SCAN puts the magnetic metals Cr, Fe and Co too low in energy beside many of their compounds, so one that has been made can seem unstable, most of all where that element is among its competing phases.", "r²SCAN can give a metal moments that are too large, or that the real one lacks, and can choose the wrong order."], "caution": "The crystal's structure or ground state is in some doubt; see the notes after the results.", "values": {"mean_charges_e": {"Fe": 0.14, "Co": -0.1}, "charges_of_unlike_sites_e": {"Fe1": 0.07, "Fe2": 0.18, "Co1": -0.07, "Co2": -0.14}, "mean_basin_volumes_Å3": {"Fe": 11.0, "Co": 11.5}}, "structure": {"cell": {"a": 3.994, "c": 17.133}, "sites": [["Fe", "3a", 0, 0, 0], ["Fe", "6c", 0, 0, 0.2853], ["Co", "6c", 0, 0, 0.1437], ["Co", "6c", 0, 0, 0.4288]], "relaxed_in": "r²SCAN", "starting_structure": "a calculated one from the Alexandria database"}, "ground_state": {"method": "r²SCAN", "program": "our DFT code", "energy_above_hull_meV_per_atom": 87, "magnetic_order": "ferromagnetic"}, "notes_on_the_results": {"notes": ["The remaining notes are on the crystal's structure and ground state.", "The crystal lies 87 meV per atom above another structure of this formula, one from Alexandria in space group I4/mmm."]}, "run_times": {"this_property": ["Our DFT code, r²SCAN single point with Bader charges (7 atoms, 1,323 k-points, spin-polarised): 2.2 min on 4 vCPUs (Intel Xeon)."]}}